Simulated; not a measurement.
{"formula": "CaPdAl4", "space_group": "Cmcm", "property": "electric field gradients and quadrupole couplings", "method": {"name": "r²SCAN", "program": "our DFT code", "known_error": "In our tests on 74 crystals, 83 quadrupole couplings of various elements lay typically 10% from the measured ones, and within 25% four times in five, though small ones can be far off."}, "notes": ["The gradients are for atoms at rest. Vzz is the tensor's principal value of largest size. A coupling is the size of eQVzz/h, for the isotope's tabulated quadrupole moment Q (Stone, IAEA, INDC(NDS)-0833, 2021). A site's number counts its element's sites in the structure's order.", "The gradient at Pd is what is left of large parts that cancel. In our repeats of gradients over 0.3 × 10²¹ V/m² that passed our other checks, our DFT code's and VASP's sizes differed by over a quarter at 3 of 36 sites of Pd and 12 of 55 of Pt."], "caution": "Some of these results are doubtful; see the notes after them.", "values": {"sites": {"Ca": {"Vzz_1e21_V_per_m2": 2.21, "asymmetry": 0.01, "isotope": "43Ca", "quadrupole_coupling_size_MHz": 2.18, "highest_NQR_line_MHz": 0.466}, "Pd": {"Vzz_1e21_V_per_m2": 2.58, "asymmetry": 0.42, "isotope": "105Pd", "quadrupole_coupling_size_MHz": 41.2, "highest_NQR_line_MHz": 12.0}, "Al1": {"Vzz_1e21_V_per_m2": -1.8, "asymmetry": 0.8, "Vzz_axis": "along b (towards a neighbouring Al)", "isotope": "27Al", "quadrupole_coupling_size_MHz": 6.37, "highest_NQR_line_MHz": 1.74}, "Al2": {"Vzz_1e21_V_per_m2": -3.14, "asymmetry": 0.23, "Vzz_axis": "along b (towards a neighbouring Pd)", "isotope": "27Al", "quadrupole_coupling_size_MHz": 11.1, "highest_NQR_line_MHz": 3.3}, "Al3": {"Vzz_1e21_V_per_m2": -1.78, "asymmetry": 0.89, "Vzz_axis": "along c (towards a neighbouring Al)", "isotope": "27Al", "quadrupole_coupling_size_MHz": 6.29, "highest_NQR_line_MHz": 1.69}}}, "structure": {"cell": {"a": 4.181, "b": 15.718, "c": 6.814}, "sites": [["Ca", "4c", 0, 0.3788, 0.25], ["Pd", "4c", 0, 0.7262, 0.25], ["Al", "4a", 0, 0, 0], ["Al", "4c", 0, 0.5711, 0.25], ["Al", "8f", 0, 0.183, 0.0541]], "relaxed_in": "r²SCAN", "starting_structure": "a calculated one from the Alexandria database"}, "ground_state": {"method": "r²SCAN", "program": "our DFT code", "energy_above_hull_meV_per_atom": 64, "magnetic_order": "none"}, "notes_on_the_results": {"notes": ["By Löwdin's projections, Al1's p orbital along the axis of Vzz holds 0.79 electrons, and the two across it 0.69 each on average; Al2's p orbital along the axis of Vzz holds 0.82 electrons, and the two across it 0.65 each on average; Al3's p orbital along the axis of Vzz holds 0.81 electrons, and the two across it 0.72 each on average. These counts move charge from anions to cations, so they compare only between sites with like neighbours, and to about 0.03 electron. In our tests an imbalance of under 0.2 electron followed the gradient poorly.", "At Ca and Pd, a coarser mesh of k-points may change the gradient by up to a quarter, or by 0.04 × 10²¹ V/m² where it is small.", "Where the asymmetry is near 1, Vzz's sign and axis say little."]}, "run_times": {"this_property": ["Our DFT code, r²SCAN single point with electric field gradients (12 atoms, 800 k-points): 9 s on 16 vCPUs (AMD EPYC).", "Our DFT code, r²SCAN single point with electric field gradients (12 atoms, 384 k-points): 14 s on 4 vCPUs (AMD EPYC).", "Our DFT code, r²SCAN single point (12 atoms, 384 k-points): 23 s on 4 vCPUs (AMD EPYC).", "Together these used 4.9 vCPU-minutes."]}}